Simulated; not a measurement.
{"series": "A film of polar (Pca2₁) ZrO₂, at the polar bulk's lattice, between Al(111) electrodes", "what_changes": "the film's orientation", "about": "These values are gathered from the members' own records, and the series may have further members that aren't given here. A pair of members is compared in the methods that have both. The methods disagree on it if two put it in opposite orders, each by more than any stated margin, and it's otherwise too close to tell if one is within that margin. Signs are counted likewise. A percentage is null where the mean size is within the margin. Agreement between methods doesn't show that they're right.", "quantities": [{"quantity": "the electron barrier at the top electrode, with the polarisation pointing towards it, with HSE06's band edges, in eV", "methods_and_checks": ["Each is a shorted, periodic stack at 0 K, relaxed in r²SCAN+rVV10 in VASP from one domain, with interfaces that the learned potential PET-MAD proposed. The other methods are single points on that structure. The electrodes are strained onto the film, by amounts and in cells that can differ between members. An alloy is one ordered arrangement. A stack with an electrode of pure Fe, Co or Ni has collinear spin, and any other has no spin, even if it's magnetic. A barrier is the distance from the Fermi level to the film's band edge, extrapolated to its outermost cations along the straight line of the electrostatic potential at its middle's atoms, whose slope is the field. In a polar (001) fluorite that line is fitted with a tail from each face, which falls to 31% a plane, so its field is the one that the middle would have without the faces' distortions. The values with HSE06's edges are r²SCAN+rVV10's, moved by HSE06's shift of the edge in the film's bulk, so for one bulk their changes are r²SCAN+rVV10's own. These ideal interfaces miss our marks against measured ones, which are rough, oxidised and full of defects. Our 52 barriers with HSE06's edges are a mean of 0.6 eV (28%) off, counting three that we couldn't calculate as wholly wrong, and their changes between electrodes 0.47 eV (94%), with 71% of signs right. In GaN the Fermi level always came out too near the valence band, by up to 1.2 eV. In our own tests, HSE06 in the whole stack differed from its edges alone by a mean of 0.15 eV, and by up to 0.7 (25%). An electrode twice as thick moved two stacks' barriers by up to 0.07 eV (3%), and Quantum ESPRESSO matched VASP's PBEsol barriers to a mean of 0.01 eV (under 1%). Faces of nearly the same energy can have very different barriers, and the search can miss a lower one. Between HfO₂, Hf₀.₅Zr₀.₅O₂ and ZrO₂ on one electrode, beyond the usual shift between those films, 30% of the barriers differed by over 0.25 eV (14% of their mean), and the worst by 2.5 eV, which can reverse the change on switching. So such a difference may come from the face that was found, and not from the film or electrode."], "members": [{"member": "(001), 8 cation planes thick", "note": "Its cell has 27 Å², with an electrode strained by up to 6%.", "HSE06's edges on r²SCAN+rVV10's line-up": 1.96}, {"member": "(111), 6 cation planes thick", "note": "Its cell has 46 Å², with an electrode strained by up to 4%.", "HSE06's edges on r²SCAN+rVV10's line-up": 1.4}]}, {"quantity": "the electron barrier at the top electrode, with the polarisation pointing towards it, in eV", "methods_and_checks": ["Each is a shorted, periodic stack at 0 K, relaxed in r²SCAN+rVV10 in VASP from one domain, with interfaces that the learned potential PET-MAD proposed. The other methods are single points on that structure. The electrodes are strained onto the film, by amounts and in cells that can differ between members. An alloy is one ordered arrangement. A stack with an electrode of pure Fe, Co or Ni has collinear spin, and any other has no spin, even if it's magnetic. A barrier is the distance from the Fermi level to the film's band edge, extrapolated to its outermost cations along the straight line of the electrostatic potential at its middle's atoms, whose slope is the field. In a polar (001) fluorite that line is fitted with a tail from each face, which falls to 31% a plane, so its field is the one that the middle would have without the faces' distortions. These ideal interfaces miss our marks against measured ones, which are rough, oxidised and full of defects. Our 52 barriers with HSE06's edges are a mean of 0.6 eV (28%) off, counting three that we couldn't calculate as wholly wrong, and their changes between electrodes 0.47 eV (94%), with 71% of signs right. In GaN the Fermi level always came out too near the valence band, by up to 1.2 eV. In our own tests, HSE06 in the whole stack differed from its edges alone by a mean of 0.15 eV, and by up to 0.7 (25%). An electrode twice as thick moved two stacks' barriers by up to 0.07 eV (3%), and Quantum ESPRESSO matched VASP's PBEsol barriers to a mean of 0.01 eV (under 1%). Faces of nearly the same energy can have very different barriers, and the search can miss a lower one. Between HfO₂, Hf₀.₅Zr₀.₅O₂ and ZrO₂ on one electrode, beyond the usual shift between those films, 30% of the barriers differed by over 0.25 eV (14% of their mean), and the worst by 2.5 eV, which can reverse the change on switching. So such a difference may come from the face that was found, and not from the film or electrode."], "members": [{"member": "(001), 8 cation planes thick", "note": "Its cell has 27 Å², with an electrode strained by up to 6%.", "r²SCAN+rVV10": 1.55, "PBEsol": 1.32, "LDA": 1.28, "RPBE": 1.39, "TASK": 1.87}, {"member": "(111), 6 cation planes thick", "note": "Its cell has 46 Å², with an electrode strained by up to 4%.", "r²SCAN+rVV10": 0.99, "PBEsol": 0.79, "LDA": 0.74, "RPBE": 0.85, "TASK": 1.27}], "agreement": {"margin": 0.05, "all methods": {"on_each_member's_sign": {"agree": 2, "disagree": 0}, "on_each_pair's_order": {"agree": 1, "disagree": 0}}, "PBEsol against r²SCAN+rVV10": {"on_each_member's_sign": {"agree": 2, "disagree": 0}, "on_each_pair's_order": {"agree": 1, "disagree": 0}, "mean_difference": -0.215, "mean_absolute_difference_as_percent_of_the_mean_size": 16.9, "mean_absolute_difference_in_changes_between_members_as_percent_of_their_mean_size": 5.4}, "LDA against r²SCAN+rVV10": {"on_each_member's_sign": {"agree": 2, "disagree": 0}, "on_each_pair's_order": {"agree": 1, "disagree": 0}, "mean_difference": -0.26, "mean_absolute_difference_as_percent_of_the_mean_size": 20.5, "mean_absolute_difference_in_changes_between_members_as_percent_of_their_mean_size": 3.6}, "RPBE against r²SCAN+rVV10": {"on_each_member's_sign": {"agree": 2, "disagree": 0}, "on_each_pair's_order": {"agree": 1, "disagree": 0}, "mean_difference": -0.15, "mean_absolute_difference_as_percent_of_the_mean_size": 11.8, "mean_absolute_difference_in_changes_between_members_as_percent_of_their_mean_size": 3.6}, "TASK against r²SCAN+rVV10": {"on_each_member's_sign": {"agree": 2, "disagree": 0}, "on_each_pair's_order": {"agree": 1, "disagree": 0}, "mean_difference": 0.3, "mean_absolute_difference_as_percent_of_the_mean_size": 23.6, "mean_absolute_difference_in_changes_between_members_as_percent_of_their_mean_size": 7.1}}}, {"quantity": "the electron barrier at the top electrode, with the polarisation pointing away from it, with HSE06's band edges, in eV", "methods_and_checks": ["Each is a shorted, periodic stack at 0 K, relaxed in r²SCAN+rVV10 in VASP from one domain, with interfaces that the learned potential PET-MAD proposed. The other methods are single points on that structure. The electrodes are strained onto the film, by amounts and in cells that can differ between members. An alloy is one ordered arrangement. A stack with an electrode of pure Fe, Co or Ni has collinear spin, and any other has no spin, even if it's magnetic. A barrier is the distance from the Fermi level to the film's band edge, extrapolated to its outermost cations along the straight line of the electrostatic potential at its middle's atoms, whose slope is the field. In a polar (001) fluorite that line is fitted with a tail from each face, which falls to 31% a plane, so its field is the one that the middle would have without the faces' distortions. The values with HSE06's edges are r²SCAN+rVV10's, moved by HSE06's shift of the edge in the film's bulk, so for one bulk their changes are r²SCAN+rVV10's own. These ideal interfaces miss our marks against measured ones, which are rough, oxidised and full of defects. Our 52 barriers with HSE06's edges are a mean of 0.6 eV (28%) off, counting three that we couldn't calculate as wholly wrong, and their changes between electrodes 0.47 eV (94%), with 71% of signs right. In GaN the Fermi level always came out too near the valence band, by up to 1.2 eV. In our own tests, HSE06 in the whole stack differed from its edges alone by a mean of 0.15 eV, and by up to 0.7 (25%). An electrode twice as thick moved two stacks' barriers by up to 0.07 eV (3%), and Quantum ESPRESSO matched VASP's PBEsol barriers to a mean of 0.01 eV (under 1%). Faces of nearly the same energy can have very different barriers, and the search can miss a lower one. Between HfO₂, Hf₀.₅Zr₀.₅O₂ and ZrO₂ on one electrode, beyond the usual shift between those films, 30% of the barriers differed by over 0.25 eV (14% of their mean), and the worst by 2.5 eV, which can reverse the change on switching. So such a difference may come from the face that was found, and not from the film or electrode."], "members": [{"member": "(001), 8 cation planes thick", "note": "Its cell has 27 Å², with an electrode strained by up to 6%.", "HSE06's edges on r²SCAN+rVV10's line-up": 1.73}, {"member": "(111), 6 cation planes thick", "note": "Its cell has 46 Å², with an electrode strained by up to 4%.", "HSE06's edges on r²SCAN+rVV10's line-up": 1.29}]}, {"quantity": "the electron barrier at the top electrode, with the polarisation pointing away from it, in eV", "methods_and_checks": ["Each is a shorted, periodic stack at 0 K, relaxed in r²SCAN+rVV10 in VASP from one domain, with interfaces that the learned potential PET-MAD proposed. The other methods are single points on that structure. The electrodes are strained onto the film, by amounts and in cells that can differ between members. An alloy is one ordered arrangement. A stack with an electrode of pure Fe, Co or Ni has collinear spin, and any other has no spin, even if it's magnetic. A barrier is the distance from the Fermi level to the film's band edge, extrapolated to its outermost cations along the straight line of the electrostatic potential at its middle's atoms, whose slope is the field. In a polar (001) fluorite that line is fitted with a tail from each face, which falls to 31% a plane, so its field is the one that the middle would have without the faces' distortions. These ideal interfaces miss our marks against measured ones, which are rough, oxidised and full of defects. Our 52 barriers with HSE06's edges are a mean of 0.6 eV (28%) off, counting three that we couldn't calculate as wholly wrong, and their changes between electrodes 0.47 eV (94%), with 71% of signs right. In GaN the Fermi level always came out too near the valence band, by up to 1.2 eV. In our own tests, HSE06 in the whole stack differed from its edges alone by a mean of 0.15 eV, and by up to 0.7 (25%). An electrode twice as thick moved two stacks' barriers by up to 0.07 eV (3%), and Quantum ESPRESSO matched VASP's PBEsol barriers to a mean of 0.01 eV (under 1%). Faces of nearly the same energy can have very different barriers, and the search can miss a lower one. Between HfO₂, Hf₀.₅Zr₀.₅O₂ and ZrO₂ on one electrode, beyond the usual shift between those films, 30% of the barriers differed by over 0.25 eV (14% of their mean), and the worst by 2.5 eV, which can reverse the change on switching. So such a difference may come from the face that was found, and not from the film or electrode."], "members": [{"member": "(001), 8 cation planes thick", "note": "Its cell has 27 Å², with an electrode strained by up to 6%.", "r²SCAN+rVV10": 1.32, "PBEsol": 1.1, "LDA": 1.03, "RPBE": 1.16, "TASK": 1.57}, {"member": "(111), 6 cation planes thick", "note": "Its cell has 46 Å², with an electrode strained by up to 4%.", "r²SCAN+rVV10": 0.88, "PBEsol": 0.68, "LDA": 0.62, "RPBE": 0.74, "TASK": 1.12}], "agreement": {"margin": 0.05, "all methods": {"on_each_member's_sign": {"agree": 2, "disagree": 0}, "on_each_pair's_order": {"agree": 1, "disagree": 0}}, "PBEsol against r²SCAN+rVV10": {"on_each_member's_sign": {"agree": 2, "disagree": 0}, "on_each_pair's_order": {"agree": 1, "disagree": 0}, "mean_difference": -0.21, "mean_absolute_difference_as_percent_of_the_mean_size": 19.1, "mean_absolute_difference_in_changes_between_members_as_percent_of_their_mean_size": 4.5}, "LDA against r²SCAN+rVV10": {"on_each_member's_sign": {"agree": 2, "disagree": 0}, "on_each_pair's_order": {"agree": 1, "disagree": 0}, "mean_difference": -0.275, "mean_absolute_difference_as_percent_of_the_mean_size": 25.0, "mean_absolute_difference_in_changes_between_members_as_percent_of_their_mean_size": 6.8}, "RPBE against r²SCAN+rVV10": {"on_each_member's_sign": {"agree": 2, "disagree": 0}, "on_each_pair's_order": {"agree": 1, "disagree": 0}, "mean_difference": -0.15, "mean_absolute_difference_as_percent_of_the_mean_size": 13.6, "mean_absolute_difference_in_changes_between_members_as_percent_of_their_mean_size": 4.5}, "TASK against r²SCAN+rVV10": {"on_each_member's_sign": {"agree": 2, "disagree": 0}, "on_each_pair's_order": {"agree": 1, "disagree": 0}, "mean_difference": 0.245, "mean_absolute_difference_as_percent_of_the_mean_size": 22.3, "mean_absolute_difference_in_changes_between_members_as_percent_of_their_mean_size": 2.3}}}, {"quantity": "the upward polarisation in the film's middle, as a share of the bulk's at the same strain, after relaxing from the upward state", "methods_and_checks": ["Each is a shorted, periodic stack at 0 K, relaxed in r²SCAN+rVV10 in VASP from one domain, with interfaces that the learned potential PET-MAD proposed. The other methods are single points on that structure. The electrodes are strained onto the film, by amounts and in cells that can differ between members. An alloy is one ordered arrangement. A stack with an electrode of pure Fe, Co or Ni has collinear spin, and any other has no spin, even if it's magnetic. The barriers' changes on switching also miss our mark. Eight are a mean of 0.7 eV (130%) from measured ones, which is worse than guessing no change. SrRuO₃'s screening length on BaTiO₃ is 2.1 and 3.4 times two measured ones. An electrode twice as thick moved two stacks' changes by 0.05 eV (14 and 10%). Faces of nearly the same energy can have very different barriers, and the search can miss a lower one. Between HfO₂, Hf₀.₅Zr₀.₅O₂ and ZrO₂ on one electrode, beyond the usual shift between those films, 30% of the barriers differed by over 0.25 eV (14% of their mean), and the worst by 2.5 eV, which can reverse the change on switching. So such a difference may come from the face that was found, and not from the film or electrode."], "members": [{"member": "(001), 8 cation planes thick", "note": "Its cell has 27 Å², with an electrode strained by up to 6%.", "r²SCAN+rVV10": 1.05}, {"member": "(111), 6 cation planes thick", "note": "Its cell has 46 Å², with an electrode strained by up to 4%.", "r²SCAN+rVV10": 1.07}]}, {"quantity": "the top electrode's electron barrier with the polarisation pointing away from it, less that with it pointing towards it, in eV", "methods_and_checks": ["Each is a shorted, periodic stack at 0 K, relaxed in r²SCAN+rVV10 in VASP from one domain, with interfaces that the learned potential PET-MAD proposed. The other methods are single points on that structure. The electrodes are strained onto the film, by amounts and in cells that can differ between members. An alloy is one ordered arrangement. A stack with an electrode of pure Fe, Co or Ni has collinear spin, and any other has no spin, even if it's magnetic. A barrier is the distance from the Fermi level to the film's band edge, extrapolated to its outermost cations along the straight line of the electrostatic potential at its middle's atoms, whose slope is the field. In a polar (001) fluorite that line is fitted with a tail from each face, which falls to 31% a plane, so its field is the one that the middle would have without the faces' distortions. A cubic electrode on a perovskite starts from one registry in both polarities, and otherwise each polarity has its own lowest interfaces. A change in their bonding can outweigh the imperfect screening, and reverse the sign. The barriers' changes on switching also miss our mark. Eight are a mean of 0.7 eV (130%) from measured ones, which is worse than guessing no change. SrRuO₃'s screening length on BaTiO₃ is 2.1 and 3.4 times two measured ones. An electrode twice as thick moved two stacks' changes by 0.05 eV (14 and 10%). Faces of nearly the same energy can have very different barriers, and the search can miss a lower one. Between HfO₂, Hf₀.₅Zr₀.₅O₂ and ZrO₂ on one electrode, beyond the usual shift between those films, 30% of the barriers differed by over 0.25 eV (14% of their mean), and the worst by 2.5 eV, which can reverse the change on switching. So such a difference may come from the face that was found, and not from the film or electrode."], "members": [{"member": "(001), 8 cation planes thick", "note": "Its cell has 27 Å², with an electrode strained by up to 6%.", "r²SCAN+rVV10": -0.23, "PBEsol": -0.22, "LDA": -0.25, "RPBE": -0.23, "TASK": -0.3}, {"member": "(111), 6 cation planes thick", "note": "Its cell has 46 Å², with an electrode strained by up to 4%.", "r²SCAN+rVV10": -0.11, "PBEsol": -0.11, "LDA": -0.12, "RPBE": -0.11, "TASK": -0.16}], "agreement": {"margin": 0.05, "all methods": {"on_each_member's_sign": {"agree": 2, "disagree": 0}, "on_each_pair's_order": {"agree": 1, "disagree": 0}}, "PBEsol against r²SCAN+rVV10": {"on_each_member's_sign": {"agree": 2, "disagree": 0}, "on_each_pair's_order": {"agree": 1, "disagree": 0}, "mean_difference": 0.005, "mean_absolute_difference_as_percent_of_the_mean_size": 2.9, "mean_absolute_difference_in_changes_between_members_as_percent_of_their_mean_size": 8.3}, "LDA against r²SCAN+rVV10": {"on_each_member's_sign": {"agree": 2, "disagree": 0}, "on_each_pair's_order": {"agree": 1, "disagree": 0}, "mean_difference": -0.015, "mean_absolute_difference_as_percent_of_the_mean_size": 8.8, "mean_absolute_difference_in_changes_between_members_as_percent_of_their_mean_size": 8.3}, "RPBE against r²SCAN+rVV10": {"on_each_member's_sign": {"agree": 2, "disagree": 0}, "on_each_pair's_order": {"agree": 1, "disagree": 0}, "mean_difference": 0.0, "mean_absolute_difference_as_percent_of_the_mean_size": 0.0, "mean_absolute_difference_in_changes_between_members_as_percent_of_their_mean_size": 0.0}, "TASK against r²SCAN+rVV10": {"on_each_member's_sign": {"agree": 2, "disagree": 0}, "on_each_pair's_order": {"agree": 1, "disagree": 0}, "mean_difference": -0.06, "mean_absolute_difference_as_percent_of_the_mean_size": 35.3, "mean_absolute_difference_in_changes_between_members_as_percent_of_their_mean_size": 16.7}}}, {"quantity": "the top electrode's effective screening length, in Å", "methods_and_checks": ["Each is a shorted, periodic stack at 0 K, relaxed in r²SCAN+rVV10 in VASP from one domain, with interfaces that the learned potential PET-MAD proposed. The other methods are single points on that structure. The electrodes are strained onto the film, by amounts and in cells that can differ between members. An alloy is one ordered arrangement. A stack with an electrode of pure Fe, Co or Ni has collinear spin, and any other has no spin, even if it's magnetic. A barrier is the distance from the Fermi level to the film's band edge, extrapolated to its outermost cations along the straight line of the electrostatic potential at its middle's atoms, whose slope is the field. In a polar (001) fluorite that line is fitted with a tail from each face, which falls to 31% a plane, so its field is the one that the middle would have without the faces' distortions. The effective screening length is ε₀ times the barrier's change on switching, over the displacement field's. A cubic electrode on a perovskite starts from one registry in both polarities, and otherwise each polarity has its own lowest interfaces. A change in their bonding can outweigh the imperfect screening, and reverse the sign. The barriers' changes on switching also miss our mark. Eight are a mean of 0.7 eV (130%) from measured ones, which is worse than guessing no change. SrRuO₃'s screening length on BaTiO₃ is 2.1 and 3.4 times two measured ones. An electrode twice as thick moved two stacks' changes by 0.05 eV (14 and 10%). Faces of nearly the same energy can have very different barriers, and the search can miss a lower one. Between HfO₂, Hf₀.₅Zr₀.₅O₂ and ZrO₂ on one electrode, beyond the usual shift between those films, 30% of the barriers differed by over 0.25 eV (14% of their mean), and the worst by 2.5 eV, which can reverse the change on switching. So such a difference may come from the face that was found, and not from the film or electrode."], "members": [{"member": "(001), 8 cation planes thick", "note": "Its cell has 27 Å², with an electrode strained by up to 6%.", "r²SCAN+rVV10": -0.017}, {"member": "(111), 6 cation planes thick", "note": "Its cell has 46 Å², with an electrode strained by up to 4%.", "r²SCAN+rVV10": -0.015}]}, {"quantity": "the field along the polarisation, in MV/cm", "methods_and_checks": ["Each is a shorted, periodic stack at 0 K, relaxed in r²SCAN+rVV10 in VASP from one domain, with interfaces that the learned potential PET-MAD proposed. The other methods are single points on that structure. The electrodes are strained onto the film, by amounts and in cells that can differ between members. An alloy is one ordered arrangement. A stack with an electrode of pure Fe, Co or Ni has collinear spin, and any other has no spin, even if it's magnetic. A barrier is the distance from the Fermi level to the film's band edge, extrapolated to its outermost cations along the straight line of the electrostatic potential at its middle's atoms, whose slope is the field. In a polar (001) fluorite that line is fitted with a tail from each face, which falls to 31% a plane, so its field is the one that the middle would have without the faces' distortions. A cubic electrode on a perovskite starts from one registry in both polarities, and otherwise each polarity has its own lowest interfaces. A change in their bonding can outweigh the imperfect screening, and reverse the sign. The barriers' changes on switching also miss our mark. Eight are a mean of 0.7 eV (130%) from measured ones, which is worse than guessing no change. SrRuO₃'s screening length on BaTiO₃ is 2.1 and 3.4 times two measured ones. An electrode twice as thick moved two stacks' changes by 0.05 eV (14 and 10%). Faces of nearly the same energy can have very different barriers, and the search can miss a lower one. Between HfO₂, Hf₀.₅Zr₀.₅O₂ and ZrO₂ on one electrode, beyond the usual shift between those films, 30% of the barriers differed by over 0.25 eV (14% of their mean), and the worst by 2.5 eV, which can reverse the change on switching. So such a difference may come from the face that was found, and not from the film or electrode."], "members": [{"member": "(001), 8 cation planes thick", "note": "Its cell has 27 Å², with an electrode strained by up to 6%.", "r²SCAN+rVV10": 1.28, "PBEsol": 1.26, "LDA": 1.41, "RPBE": 1.29, "TASK": 1.68}, {"member": "(111), 6 cation planes thick", "note": "Its cell has 46 Å², with an electrode strained by up to 4%.", "r²SCAN+rVV10": 0.76, "PBEsol": 0.74, "LDA": 0.8, "RPBE": 0.73, "TASK": 1.06}], "agreement": {"margin": 0.3, "all methods": {"on_each_member's_sign": {"agree": 2, "disagree": 0}, "on_each_pair's_order": {"agree": 1, "disagree": 0}}, "PBEsol against r²SCAN+rVV10": {"on_each_member's_sign": {"agree": 2, "disagree": 0}, "on_each_pair's_order": {"agree": 1, "disagree": 0}, "mean_difference": -0.02, "mean_absolute_difference_as_percent_of_the_mean_size": 2.0, "mean_absolute_difference_in_changes_between_members_as_percent_of_their_mean_size": 0.0}, "LDA against r²SCAN+rVV10": {"on_each_member's_sign": {"agree": 2, "disagree": 0}, "on_each_pair's_order": {"agree": 1, "disagree": 0}, "mean_difference": 0.085, "mean_absolute_difference_as_percent_of_the_mean_size": 8.3, "mean_absolute_difference_in_changes_between_members_as_percent_of_their_mean_size": 17.3}, "RPBE against r²SCAN+rVV10": {"on_each_member's_sign": {"agree": 2, "disagree": 0}, "on_each_pair's_order": {"agree": 1, "disagree": 0}, "mean_difference": -0.01, "mean_absolute_difference_as_percent_of_the_mean_size": 2.0, "mean_absolute_difference_in_changes_between_members_as_percent_of_their_mean_size": 7.7}, "TASK against r²SCAN+rVV10": {"on_each_member's_sign": {"agree": 2, "disagree": 0}, "on_each_pair's_order": {"agree": 1, "disagree": 0}, "mean_difference": 0.35, "mean_absolute_difference_as_percent_of_the_mean_size": 34.3, "mean_absolute_difference_in_changes_between_members_as_percent_of_their_mean_size": 19.2}}}]}